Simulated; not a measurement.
{"formula": "ScNi2Ga2", "space_group": "I4/mmm", "property": "electric field gradients and quadrupole couplings", "method": {"name": "r²SCAN", "program": "our DFT code", "known_error": "In our tests on 74 crystals, 83 quadrupole couplings of various elements lay typically 10% from the measured ones, and within 25% four times in five, though small ones can be far off."}, "notes": ["The gradients are for atoms at rest. Vzz is the tensor's principal value of largest size. A coupling is the size of eQVzz/h, for the isotope's tabulated quadrupole moment Q (Stone, IAEA, INDC(NDS)-0833, 2021). A site's number counts its element's sites in the structure's order."], "caution": "Some of these results are doubtful; see the notes after them.", "values": {"sites": {"Sc": {"Vzz_1e21_V_per_m2": 1.22, "asymmetry": 0.0, "isotope": "45Sc", "quadrupole_coupling_size_MHz": 6.51, "highest_NQR_line_MHz": 1.4}, "Ni1": {"Vzz_1e21_V_per_m2": -0.75, "asymmetry": 0.0, "isotope": "61Ni", "quadrupole_coupling_size_MHz": 2.93, "highest_NQR_line_MHz": 1.46}, "Ni2": {"Vzz_1e21_V_per_m2": -0.52, "asymmetry": 0.0, "isotope": "61Ni", "quadrupole_coupling_size_MHz": 2.05, "highest_NQR_line_MHz": 1.02}, "Ga1": {"Vzz_1e21_V_per_m2": 9.51, "asymmetry": 0.26, "Vzz_axis": "at right angles to c", "isotope": "69Ga", "quadrupole_coupling_size_MHz": 39.3, "highest_NQR_line_MHz": 19.9}, "Ga2": {"Vzz_1e21_V_per_m2": -4.95, "asymmetry": 0.0, "Vzz_axis": "along c (towards a neighbouring Ni)", "isotope": "69Ga", "quadrupole_coupling_size_MHz": 20.5, "highest_NQR_line_MHz": 10.2}}}, "structure": {"cell": {"a": 3.816, "c": 20.376}, "sites": [["Sc", "4e", 0, 0, 0.1237], ["Ni", "4d", 0, 0.5, 0.25], ["Ni", "4e", 0, 0, 0.4313], ["Ga", "4c", 0, 0.5, 0], ["Ga", "4e", 0, 0, 0.3187]], "relaxed_in": "r²SCAN", "starting_structure": "a calculated one from the Alexandria database"}, "ground_state": {"method": "r²SCAN", "program": "our DFT code", "energy_above_hull_meV_per_atom": 84, "magnetic_order": "none"}, "notes_on_the_results": {"notes": ["By Löwdin's projections, Ga1's p orbital along the axis of Vzz holds 0.72 electrons, and the two across it 0.92 each on average; Ga2's p orbital along the axis of Vzz holds 0.94 electrons, and the two across it 0.90 each on average. These counts move charge from anions to cations, so they compare only between sites with like neighbours, and to about 0.03 electron. In our tests an imbalance of under 0.2 electron followed the gradient poorly.", "The gradient at Ni1 and Ni2 is less sure than the known error says. In our repeats of gradients over 0.3 × 10²¹ V/m² that passed our other checks, our DFT code's and VASP's sizes differed by over a quarter at 17 of 48 sites of Ni and 12 of 44 of Ir, against 4% of all others.", "At Sc, Ni1 and Ni2, a coarser mesh of k-points may change the gradient by up to a quarter, or by 0.04 × 10²¹ V/m² where it is small."]}, "run_times": {"this_property": ["Our DFT code, r²SCAN single point with electric field gradients, 2 runs (10 atoms): 15 s (2,700 k-points) and 19 s (1,600 k-points) on 16 vCPUs.", "Our DFT code, r²SCAN single point (10 atoms, 675 k-points): 31 s on 4 vCPUs (Intel Xeon).", "Together these used 11 vCPU-minutes."]}}